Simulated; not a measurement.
{"formula": "NiRuGaAl", "space_group": "F-43m", "property": "Bader charges", "method": {"name": "r²SCAN, with Bader's analysis of the density", "program": "our DFT code", "known_error": "In our tests on over 100 crystals, our DFT code's and VASP's mean charges of an element differed by 0.01 e in the median, and by about 0.3 e at most, in perchlorates, where our DFT code's match a calculation with all the electrons."}, "notes": ["A Bader charge is not an oxidation state: in a salt it's usually smaller, and in an alloy it also counts how the atoms share the space.", "Our own script averages the atoms' charges, and gives any maximum of the density on a bond between two like atoms of a non-metal or metalloid to those atoms.", "Electrons between the atoms, as in an electride, count as an atom's unless the density has a maximum there."], "caution": "The crystal's structure or ground state is in some doubt; see the notes after the results.", "structure": {"cell": {"a": 5.867}, "sites": [["Ni", "4a", 0, 0, 0], ["Ru", "4b", 0.5, 0.5, 0.5], ["Ga", "4c", 0.25, 0.25, 0.25], ["Al", "4d", 0.75, 0.75, 0.75]], "relaxed_in": "r²SCAN", "starting_structure": "a calculated one from the Alexandria database"}, "values": {"mean_charges_e": {"Ni": -0.66, "Ru": -1.75, "Ga": 0.42, "Al": 1.99}, "mean_basin_volumes_Å3": {"Ni": 13.5, "Ru": 20.2, "Ga": 11.3, "Al": 5.4}}, "ground_state": {"method": "r²SCAN", "program": "our DFT code", "energy_above_hull_meV_per_atom": 56, "magnetic_order": "none"}, "notes_on_the_results": {"notes": ["The remaining notes are on the crystal's structure and ground state.", "Another structure of this formula, one from Alexandria in space group Pmmm, lies 54 meV per atom below the crystal."]}, "run_times": {"this_property": ["Our DFT code, r²SCAN single point with Bader charges (4 atoms, 16×16×16 k-mesh): 28 s on 4 vCPUs (Intel Xeon)."]}}